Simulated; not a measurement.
{"material": "amorphous SiO₂/largely crystalline HfO₂ with an oxide layer of 75% Mo and 25% Gd", "family": "dipole layers between amorphous silica and largely crystalline hafnia", "design": {"dopant": "Mo", "codopant": "Gd", "share": 25}, "added_cations_1e14_per_cm2": {"Gd": 1.81, "Mo": 5.44}, "method": "Learned potentials made this structure. NEP89 quenched the two films, and PET-MAD relaxed them, and then, with every mass set to 25 u, melted the middle of the stack at 5000 K, held it at 3200 K for 4.5 ps, cooled it to 1400 K in 9 ps and then to 100 K, and relaxed it. r²SCAN in VASP at 420 eV (PAW, Γ point, dipole correction) then relaxed it for up to 12 steps, towards 0.12 eV/Å. Atoms tagged 0 stayed where the potentials put them, and those tagged 2 moved as one body. A threshold shift is the vacuum step of a blank, which is the same stack with a layer of HfO₂, less this stack's. The learned potential is poor for open 4f shells, so it melted Y in place of Gd, and only the DFT relaxation tells the two apart. There Gd is trivalent, with its 4f electrons held in the core, so their levels are left out of the gap. Our DFT code has no PAW file of Eu, Gd or Yb with 4f in the core, so VASP calculated these cells. The undoped ones are our DFT code's.", "check_against_measurements": "This method missed its check: for six elements, differences between mean shifts were 0.32 V off, where 0.25 was allowed and predicting no change gives 0.44. That supports a large change's direction, and not its size. The other quantities are unchecked. Measured with Gd alone, in other stacks: about −0.35 V from a cap of unknown dose, though +0.11 V without the gate's silicon overlayer (Caraveo-Frescas et al., Applied Physics Letters, 2012). No measured shift was compared for Mo.", "limits": "There is no silicon channel, gate metal or fixed charge, and the layer was put at the interface by hand. The potentials have no explicit long-range electrostatics. PET-MAD's energies favour large dipoles more than r²SCAN's do, so it probably exaggerates differences between layers. The slab's free faces can set its gap. The melt's height is fixed by an assumed volume for each oxide, which the added thickness mostly repeats.", "note": "This is one small glass. Its step scatters from glass to glass by 0.6 to 1.2 V, depending on the layer, so only the mean of many is a prediction. A state's shares are of its weight inside VASP's PAW spheres, and another division would give other shares.", "zero_of_the_shifts": "The blank only adds HfO₂ to HfO₂, which should shift nothing, yet its vacuum step lies 0.26 ± 0.05 V from that of the stack with no layer, for an unknown cause. So the zero of these shifts is unsure by about that much, and those from the blank were mostly more negative than the measured ones.", "threshold_shift_of_all_cells_V": {"mean": -0.372, "standard_error": 0.076, "cells": 127, "mean_from_the_stack_with_no_layer": -0.111}, "r2SCAN": {"vacuum_step_hafnia_less_silica_eV": -1.924, "slab_gap_eV": 2.793, "highest_filled_state_shares": {"O": 0.92, "Si": 0.0, "Hf": 0.06, "Mo": 0.01, "Gd": 0.01}, "lowest_empty_state_shares": {"O": 0.25, "Si": 0.0, "Hf": 0.02, "Mo": 0.73, "Gd": 0.01}, "threshold_shift_V": 0.463, "largest_force_left_eV_per_angstrom": 0.194, "dopants": {"Gd": {"effective_coordination_number": 5.89, "oxygen_bond_angstrom": 2.292, "share_of_its_oxygens_on_Si": 0.08, "share_of_its_oxygens_on_Hf": 0.54}, "Mo": {"effective_coordination_number": 4.06, "oxygen_bond_angstrom": 1.795, "share_of_its_oxygens_on_Si": 0.12, "share_of_its_oxygens_on_Hf": 0.42}}, "Si_O_Si_bridges": 46, "oxygens_on_one_Si": 4, "O_O_bonds": 0}, "structure_from_the_learned_potentials": {"cell_angstrom": [10.5, 10.5, 31.0], "elements": "O Si O O O O O O O O O O O Si Si Si O O Si Si O O O O Si Si O Si Si O Si O Si O O O O Si O Si Si O O O Si O O O O O Si O O O O O O O Si O Si O Si O O Si Si Si Si O O O Hf O O Hf Hf O O O O O O O O O O O O Hf O O O Hf O Hf O O O O O O Hf O Hf O O Hf Hf Hf O O Hf O O O Hf Hf O O O O Hf O Hf Hf O Hf O Hf O Hf O O Hf Hf O O O Hf O O O Hf O Mo O O O O Mo O O O O Mo O O O O O Mo O O O Gd O O O Mo Gd Mo O", "tags": "01100111000100001100110111110001100100111000001010010110000111100011001111121122222111212221111211212221112211212222112211212122112221122211121211111111111111111111111111111", "positions_angstrom": [[9.02, 7.674, 6.353], [8.354, 7.929, 12.391], [3.232, 7.564, 11.168], [6.569, 7.898, 8.963], [5.704, 0.952, 8.005], [3.457, 8.562, 13.633], [7.204, 6.78, 12.7], [2.544, 1.535, 10.27], [7.184, 9.766, 6.416], [5.627, 4.313, 5.787], [6.888, 3.154, 7.672], [1.901, 3.963, 11.209], [9.786, 10.264, 6.313], [10.114, 6.482, 6.691], [3.222, 9.884, 6.634], [6.782, 3.162, 6.044], [9.773, 7.577, 13.072], [1.92, 6.648, 13.321], [4.653, 4.762, 7.053], [9.652, 3.538, 6.328], [5.65, 6.101, 10.642], [1.769, 9.352, 9.987], [3.261, 10.345, 8.185], [5.831, 2.759, 10.044], [5.962, 5.824, 12.202], [2.003, 7.712, 10.103], [1.013, 9.904, 14.173], [0.337, 6.447, 13.568], [9.175, 4.836, 8.95], [6.327, 1.685, 5.553], [5.993, 0.391, 6.481], [6.978, 10.053, 10.458], [4.574, 9.597, 14.093], [0.166, 2.249, 6.186], [3.303, 5.57, 6.628], [0.027, 5.097, 12.722], [5.41, 5.811, 8.019], [2.508, 6.942, 7.046], [5.441, 9.859, 12.756], [5.746, 2.795, 11.67], [7.719, 8.83, 9.653], [2.224, 7.022, 8.638], [3.272, 8.268, 6.553], [9.987, 6.098, 8.283], [8.67, 9.215, 6.844], [1.891, 0.118, 6.012], [8.528, 7.961, 10.764], [4.352, 3.371, 7.89], [6.672, 1.535, 12.182], [10.084, 5.055, 5.881], [0.534, 0.724, 6.716], [9.943, 4.417, 10.299], [1.067, 7.062, 6.334], [4.006, 0.417, 14.769], [6.265, 4.21, 12.309], [8.748, 9.251, 8.465], [8.274, 3.358, 5.472], [9.363, 3.619, 7.911], [5.638, 2.512, 8.478], [4.159, 2.68, 12.016], [6.79, 10.403, 12.052], [4.591, 6.234, 12.986], [0.638, 5.025, 11.208], [4.597, 10.316, 5.913], [0.81, 0.624, 8.345], [6.348, 6.304, 9.219], [2.591, 2.523, 11.601], [3.312, 7.229, 12.755], [2.168, 0.381, 9.235], [7.698, 5.417, 9.214], [7.936, 9.476, 12.788], [0.953, 6.572, 10.731], [9.994, 0.222, 18.097], [8.872, 1.192, 19.744], [5.405, 9.125, 19.93], [1.97, 0.829, 25.095], [1.805, 10.082, 21.319], [0.495, 6.0, 20.95], [3.719, 7.228, 25.527], [3.719, 10.035, 25.468], [7.218, 10.037, 25.475], [7.221, 1.978, 25.526], [3.72, 4.786, 25.473], [7.204, 1.071, 21.655], [7.205, 3.992, 21.807], [1.246, 4.258, 17.08], [8.96, 4.832, 23.519], [10.425, 8.873, 17.351], [8.968, 7.553, 23.712], [8.969, 0.831, 25.098], [5.468, 10.08, 23.514], [5.486, 3.798, 19.872], [3.636, 6.239, 21.762], [5.343, 0.004, 21.371], [0.082, 8.91, 21.801], [1.97, 6.08, 25.1], [8.418, 7.936, 15.627], [8.523, 6.657, 20.565], [8.958, 10.081, 23.514], [1.911, 3.296, 19.966], [7.217, 4.788, 25.481], [5.468, 4.832, 23.518], [5.471, 0.83, 25.099], [3.787, 3.612, 21.777], [5.344, 5.015, 21.435], [3.432, 0.925, 21.094], [3.719, 1.976, 25.525], [0.22, 3.416, 24.0], [0.124, 2.33, 20.334], [2.1, 4.897, 21.35], [1.967, 4.828, 23.517], [9.049, 3.67, 20.059], [3.721, 8.666, 23.997], [1.97, 2.301, 23.708], [5.47, 7.553, 23.714], [1.967, 10.076, 23.512], [3.884, 7.678, 20.252], [9.192, 5.048, 21.447], [0.217, 10.035, 25.465], [0.22, 7.228, 25.525], [0.867, 0.862, 16.488], [0.108, 2.293, 18.211], [0.22, 8.665, 23.996], [9.142, 6.515, 17.864], [7.22, 3.421, 24.002], [8.956, 10.336, 21.409], [7.221, 7.229, 25.528], [3.72, 3.417, 23.999], [5.546, 1.331, 19.8], [7.212, 2.542, 20.157], [0.221, 1.976, 25.524], [8.968, 6.082, 25.103], [5.472, 2.303, 23.714], [0.308, 3.709, 21.937], [7.214, 8.012, 19.96], [5.47, 6.081, 25.104], [8.97, 2.305, 23.712], [0.218, 4.786, 25.471], [5.776, 6.601, 20.304], [3.872, 2.517, 19.774], [3.753, 8.995, 21.885], [1.969, 7.55, 23.71], [8.913, 9.213, 19.578], [7.219, 8.67, 24.0], [2.973, 1.37, 18.127], [9.75, 7.378, 16.486], [6.457, 2.422, 15.39], [9.995, 1.614, 14.253], [4.036, 8.142, 17.973], [0.134, 1.006, 21.85], [1.734, 2.461, 17.302], [8.996, 3.634, 16.015], [8.559, 0.78, 16.77], [5.393, 8.757, 15.327], [3.119, 5.764, 19.438], [7.885, 2.45, 16.475], [2.382, 2.424, 15.552], [2.07, 8.488, 20.03], [1.29, 6.722, 17.782], [5.409, 0.125, 17.338], [6.845, 8.176, 17.868], [2.576, 5.495, 17.639], [7.269, 8.964, 21.783], [7.204, 2.853, 18.071], [3.593, 5.979, 16.388], [0.072, 7.644, 19.604], [1.857, 1.804, 12.845], [3.499, 3.595, 17.79], [0.148, 6.353, 15.19], [1.079, 1.067, 14.443], [4.52, 1.871, 16.204], [5.396, 8.892, 17.156], [0.877, 0.322, 19.61]]}, "structure_after_r2SCAN": {"cell_angstrom": [10.5, 10.5, 31.0], "elements": "O Si O O O O O O O O O O O Si Si Si O O Si Si O O O O Si Si O Si Si O Si O Si O O O O Si O Si Si O O O Si O O O O O Si O O O O O O O Si O Si O Si O O Si Si Si Si O O O Hf O O Hf Hf O O O O O O O O O O O O Hf O O O Hf O Hf O O O O O O Hf O Hf O O Hf Hf Hf O O Hf O O O Hf Hf O O O O Hf O Hf Hf O Hf O Hf O Hf O O Hf Hf O O O Hf O O O Hf O Mo O O O O Mo O O O O Mo O O O O O Mo O O O Gd O O O Mo Gd Mo O", "tags": "01100111000100001100110111110001100100111000001010010110000111100011001111121122222111212221111211212221112211212222112211212122112221122211121211111111111111111111111111111", "positions_angstrom": [[9.02, 7.674, 6.353], [8.324, 7.999, 12.369], [3.252, 7.587, 11.142], [6.569, 7.898, 8.963], [5.704, 0.952, 8.005], [3.405, 8.678, 13.573], [7.221, 6.818, 12.714], [2.577, 1.592, 10.199], [7.184, 9.766, 6.416], [5.627, 4.313, 5.787], [6.888, 3.154, 7.672], [1.908, 4.045, 11.158], [9.786, 10.264, 6.313], [10.114, 6.482, 6.691], [3.222, 9.884, 6.634], [6.782, 3.162, 6.044], [9.794, 7.702, 12.949], [1.948, 6.696, 13.295], [4.653, 4.762, 7.053], [9.652, 3.538, 6.328], [5.653, 6.132, 10.647], [1.775, 9.376, 9.996], [3.261, 10.345, 8.185], [5.824, 2.783, 10.04], [5.971, 5.883, 12.208], [2.01, 7.735, 10.091], [0.8, 10.156, 14.186], [0.348, 6.597, 13.511], [9.175, 4.836, 8.95], [6.327, 1.685, 5.553], [5.993, 0.391, 6.481], [6.985, 10.126, 10.386], [4.468, 9.813, 13.902], [0.166, 2.249, 6.186], [3.303, 5.57, 6.628], [0.041, 5.192, 12.743], [5.41, 5.811, 8.019], [2.508, 6.942, 7.046], [5.33, 9.958, 12.55], [5.738, 2.856, 11.657], [7.698, 8.859, 9.628], [2.224, 7.022, 8.638], [3.272, 8.268, 6.553], [9.987, 6.098, 8.283], [8.67, 9.215, 6.844], [1.891, 0.118, 6.012], [8.481, 7.999, 10.75], [4.352, 3.371, 7.89], [6.656, 1.597, 12.18], [10.084, 5.055, 5.881], [0.534, 0.724, 6.716], [9.927, 4.455, 10.322], [1.067, 7.062, 6.334], [3.88, 0.678, 14.486], [6.246, 4.265, 12.306], [8.748, 9.251, 8.465], [8.274, 3.358, 5.472], [9.363, 3.619, 7.911], [5.638, 2.512, 8.478], [4.141, 2.746, 11.997], [6.752, 10.47, 11.965], [4.615, 6.327, 13.0], [0.626, 5.085, 11.211], [4.597, 10.316, 5.913], [0.81, 0.624, 8.345], [6.348, 6.304, 9.219], [2.589, 2.598, 11.508], [3.328, 7.3, 12.736], [2.168, 0.381, 9.235], [7.698, 5.417, 9.214], [7.847, 9.533, 12.754], [0.94, 6.627, 10.731], [9.94, 0.974, 17.788], [8.879, 2.066, 19.403], [5.428, 9.975, 19.564], [1.969, 1.772, 24.737], [1.821, 10.964, 20.97], [0.499, 6.802, 20.563], [3.718, 8.171, 25.169], [3.718, 10.978, 25.11], [7.217, 10.98, 25.117], [7.22, 2.922, 25.168], [3.719, 5.729, 25.115], [7.202, 1.966, 21.282], [7.205, 4.877, 21.455], [1.31, 5.032, 16.709], [8.959, 5.776, 23.161], [10.275, 9.586, 17.078], [8.968, 8.497, 23.354], [8.968, 1.775, 24.74], [5.467, 11.024, 23.156], [5.481, 4.64, 19.527], [3.622, 7.094, 21.427], [5.359, 0.872, 20.995], [0.089, 9.817, 21.474], [1.969, 7.023, 24.742], [8.394, 8.323, 15.368], [8.547, 7.571, 20.365], [8.958, 11.024, 23.156], [1.915, 4.118, 19.636], [7.217, 5.731, 25.123], [5.468, 5.775, 23.16], [5.47, 1.774, 24.741], [3.78, 4.483, 21.438], [5.332, 5.857, 21.086], [3.433, 1.783, 20.712], [3.718, 2.919, 25.167], [0.22, 4.36, 23.642], [0.116, 3.203, 19.951], [2.101, 5.736, 21.0], [1.966, 5.771, 23.159], [9.046, 4.526, 19.709], [3.721, 9.609, 23.639], [1.97, 3.245, 23.35], [5.469, 8.496, 23.356], [1.966, 11.02, 23.154], [3.904, 8.516, 19.96], [9.198, 5.895, 21.098], [0.216, 10.979, 25.107], [0.22, 8.171, 25.167], [0.838, 1.463, 16.262], [0.132, 3.066, 17.837], [0.219, 9.608, 23.638], [9.202, 7.167, 17.702], [7.219, 4.365, 23.644], [8.96, 11.252, 21.07], [7.22, 8.173, 25.17], [3.72, 4.36, 23.641], [5.552, 2.182, 19.424], [7.208, 3.415, 19.786], [0.22, 2.92, 25.166], [8.967, 7.025, 24.745], [5.471, 3.247, 23.356], [0.298, 4.574, 21.585], [7.226, 8.862, 19.713], [5.47, 7.024, 24.746], [8.969, 3.248, 23.354], [0.218, 5.729, 25.113], [5.792, 7.471, 20.048], [3.874, 3.356, 19.399], [3.8, 9.89, 21.544], [1.969, 8.494, 23.352], [8.859, 10.095, 19.289], [7.218, 9.614, 23.642], [2.984, 2.128, 17.779], [9.771, 7.966, 16.27], [6.357, 3.076, 15.075], [9.831, 1.892, 13.968], [4.056, 8.743, 17.774], [0.142, 1.908, 21.477], [1.754, 3.231, 16.931], [8.952, 4.285, 15.499], [8.502, 1.543, 16.496], [5.394, 9.158, 15.164], [3.159, 6.513, 19.136], [7.819, 3.186, 16.119], [2.292, 3.0, 15.196], [2.11, 9.332, 19.757], [1.343, 7.535, 17.47], [5.408, 0.741, 16.987], [6.926, 8.852, 17.629], [2.607, 6.282, 17.327], [7.24, 9.889, 21.47], [7.252, 3.74, 17.719], [3.63, 6.712, 16.057], [0.085, 8.538, 19.321], [1.782, 1.878, 12.696], [3.459, 4.342, 17.463], [0.146, 6.759, 15.124], [0.897, 1.346, 14.291], [4.426, 2.311, 15.74], [5.428, 9.492, 16.953], [0.828, 1.087, 19.278]]}, "run_times": ["melt and quench of 2 cells with the learned potential PET-MAD, 64 runs (173 atoms): 2,677 to 6,083 s each on 4 vCPUs (AMD EPYC, Intel Xeon).", "r²SCAN relaxation in VASP, 128 runs (173 atoms): 1,698 to 10,120 s each on 16 vCPUs (AMD EPYC, Intel Xeon).", "HSE06 single point in VASP, 4 runs (173 atoms): 1,449 to 2,208 s each on 16 vCPUs (AMD EPYC, Intel Xeon)."]}